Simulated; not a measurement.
{"formula": "UCTe", "space_group": "P4/nmm", "property": "band gap", "method": {"name": "HSE06, without phonons or spin–orbit coupling, but for the values that name the coupling", "program": "dft", "known_error": "In our tests HSE06 closed several narrow gaps, of up to 0.3 eV, and an optical one of 0.75 eV. A zero can also be false where the real crystal has a lower symmetry."}, "notes": ["The calculation keeps the crystal's symmetry, so it could miss a gap that needs orbitals or charges to order, or atoms to pair.", "The remaining notes are on the crystal's structure and ground state.", "In our tests against measurement, r²SCAN bound uranium's carbides too weakly, by 0.05 to 0.3 eV per atom, and most where they have least carbon.", "DFT can miss strong correlation in the 5f bands of uranium, so the real states at the Fermi level may be quite different."], "caution": "The crystal's structure or ground state is in some doubt; see the notes after the results.", "values": {"band_gap_eV": 0.0, "band_gap_with_spin_orbit_eV": 0.0}, "structure": {"origin_choice": 2, "cell": {"a": 3.88, "c": 8.439}, "sites": [["U", "2c", 0.25, 0.25, 0.1394], ["C", "2a", 0.75, 0.25, 0], ["Te", "2c", 0.25, 0.25, 0.6664]], "relaxed_in": "r²SCAN", "starting_structure": "a calculated one from the Alexandria database"}, "ground_state": {"method": "r²SCAN", "program": "dft", "energy_above_hull_meV_per_atom": 227, "band_gap_eV": 0.0, "band_gap_with_spin_orbit_eV": 0.0, "magnetic_order": "none"}, "notes_on_the_results": {"notes": ["The valence and conduction bands overlap, by at least 0.04 eV.", "When HSE06 is made self-consistent with spin–orbit coupling, any gap is still under 0.05 eV.", "The remaining notes are on the crystal's structure and ground state.", "The ground state's bands, in r²SCAN, touch or overlap only slightly, and that functional can close a real gap.", "Spin–orbit coupling takes the ground state's density of states at the Fermi level from 0.03 to 0.06 per eV per atom."]}, "run_times": {"this_property": ["HSE06 single point with band energies (6 atoms, 128 k-points, bands at 1 k-point): 33 s on 16 vCPUs (Intel Xeon).", "HSE06 single point (6 atoms, 128 k-points): 39 s on 16 vCPUs (Intel Xeon).", "HSE06+SOC single point (6 atoms, 128 k-points): 2.9 min on 16 vCPUs (Intel Xeon).", "Together these used 65 vCPU-minutes."]}}